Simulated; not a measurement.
{"title": "H* + H* → H₂(g), with both atoms from the first of two neighbouring top atoms that aren't dimerised (SiH–H and SiH–H) on H-covered Si(001)-2×1, strained by +3.0% in its plane", "sort": "recombinative desorption", "process": "epitaxy on Si from the vapour, or its doping, pretreatment or contamination", "equation": "H* + H* → H₂(g)", "surface": "H-covered Si(001)-2×1, strained by +3.0% in its plane: rows of dimers, of which one in eight is opened into two units like those of the dihydride. Each dangling bond bears H. The site is two neighbouring top atoms that aren't dimerised (Si and Si), which each bear H. Each also has an outer H. In this step both atoms leave the first. A later move of H from the second, which would give a monohydride dimer, wasn't sought. In the equation, * marks a group on the surface.", "series": [{"series": "recombinative desorption, as the site changes (reaction: H* + H* → H₂(g); crystal: Si; face: (001)-2×1; cover of the other sites: H; strain: strained by +3.0% in its plane)", "what_changes": "the site", "here": "with both atoms from the first of two neighbouring top atoms that aren't dimerised (SiH–H and SiH–H)"}, {"series": "recombinative desorption, as the strain changes (reaction: H* + H* → H₂(g); crystal: Si; face: (001)-2×1; cover of the other sites: H; with both atoms from the first of two neighbouring top atoms that aren't dimerised (SiH–H and SiH–H))", "what_changes": "the strain", "here": "strained by +3.0% in its plane"}, {"series": "recombinative desorption, as the reaction changes (crystal: Si; face: (001)-2×1; cover of the other sites: H; site: two neighbouring top atoms that aren't dimerised, of which only the first reacts; strain: strained by +3.0% in its plane)", "what_changes": "the reaction", "here": "H* + H* → H₂(g), with both atoms from the first of two neighbouring top atoms that aren't dimerised (SiH–H and SiH–H)"}], "method": {"slab": "The slab has 7 atomic layers, and was built, before its strain, at the bulk's r²SCAN+rVV10 lattice constants. Its lowest two layers are held, as is the underside's ending of H. The top's reconstruction and cover were chosen, and weren't tested against others. For this record DFT relaxed all but the 64 held atoms of the slab's 162 (Si₁₁₂H₅₀), in a periodic cell of 15.84 by 15.84 Å at 90° (2.51 nm²) that is 27.5 Å high.", "dft": "Plane-wave PAW DFT in our DFT code, with a cutoff of 510 eV (around which the plane waves fade out), the single k-point (0.25, 0.25), Gaussian smearing of 0.02 eV and a dipole correction. Each gas is one molecule in a box, at the same cutoff. Structures were converged on r²SCAN+rVV10's own forces, to 0.03 eV/Å unless a doubt says otherwise, by our optimiser, in which a learned potential only chooses the next point. Each energy is then a single point with a search for lower electronic states, magnetic ones included. The values in HSE06-D3(BJ), rev-vdW-DF2, RPBE and ωB97M-V are such single points on r²SCAN+rVV10's structures, and not those methods' own minima or saddles. RPBE has no dispersion term, so can put a state that dispersion binds, as it does a large adsorbed molecule, far too high.", "search": "Paths were searched with the potential PET-MAD (PET-MAD-S 1.6, learned from r²SCAN without spin), with D3(BJ) added. From 1 choice of reacting atoms it relaxed 102 poses with the bonds half made, tried to climb from 8 of them to saddles, and drove the bonds from 10 other starts, and found 18 paths, repeats included. 2 of the lowest paths were then tried in DFT. The record gives one that runs downhill from the gas if there is one, and otherwise the lowest, preferring those without side reactions. Each saddle has a negative curvature in DFT, and was followed down on both sides. A lower path, or another reaction altogether, may exist.", "clusters": "A value “on a cluster” is the slab's in ωB97M-V, plus the named method's less ωB97M-V's on H12Si4, which is cut from each structure around the reacting atoms, with H on its 8 cut bonds. A gas is its own cluster. Those runs are our DFT code's, all-electron and scalar-relativistic, with the functionals in x2c-TZVPPall with added diffuse functions, and with no counterpoise correction. CCSD(T) is on restricted Hartree–Fock orbitals, with a frozen core and frozen natural orbitals, in x2c-TZVPPall, and MP2 adds the step to x2c-QZVPPall with diffuse functions, without extrapolating. Whatever the cluster leaves out, such as most of a molecule's binding by dispersion, stays the hybrid's. As a test of the cut, the change from r²SCAN+rVV10 to ωB97M-V in the barrier differs by 0.02 eV between cluster and slab, or 1% of that value.", "zero_point_terms": "They are harmonic, from the vibrations of 7 atoms at and around the reacting bonds, with all the others held. Each is for r²SCAN+rVV10's own states, and needn't suit a method whose value is between others.", "warnings": "The optimiser's points go through the program's interface for dynamics, which can warn of a trajectory's energy whenever the search jumps to an unrelated structure. A real change of electronic state at a given structure shows against its single point, and is then listed as a doubt."}, "known_errors": ["This sort of step missed our check against measurements. Against 6 measured barriers to the desorption of H₂ from Si, Ge and diamond, and of HCl and HBr from Ge, with zero-point terms added and the lowest of our mechanisms for each, r²SCAN+rVV10 was off by 0.33 eV on average (15% of their mean size), and too high in 4. On the same structures the error was 0.34 eV (15%) in HSE06-D3(BJ), 0.43 eV (19%) in rev-vdW-DF2, 0.49 eV (21%) in RPBE. Of 8 differences over 0.3 eV between those cases, r²SCAN+rVV10 had the right sign in 8, and was off by 0.63 eV (39%) on average. Most of the references rest on desorption peaks with an assumed prefactor, and are uncertain by about 15%. The largest misses, on diamond, are each for one mechanism. ", "In 94 random steps of this kind, a second search with two to four times the tries found a path more than 0.1 eV lower, or one with no barrier, in 6, where barriers averaged 1.0 eV. Six slower ones hadn't ended, and neither search can find a mechanism that wasn't among its routes.", "On our structures, mostly of non-metals, VASP's single points repeated 133 of r²SCAN+rVV10's barriers to 0.008 eV on average (1% of their mean size), and 159 reaction energies to 0.012 eV (1%). A finer k-mesh moved such values by under 0.01 eV on average (under 1%), and by 0.17 eV at most.", "Energies are electronic ones, extrapolated to no smearing, with no zero-point, thermal or entropy terms and no spin–orbit coupling. They hold for this slab and coverage, and the slab's size wasn't varied for this case."], "doubts": ["Some of these results are doubtful; see the notes after them."], "reacting_bonds": {"site_and_mechanism": "both atoms leave one Si atom", "bonds_to_form": ["H145–H161"], "bonds_to_break": ["Si11–H145", "Si11–H161"]}, "outcome": "Two saddles were found on the path.", "values": [{"quantity": "barrier", "definition": "The energy of saddle 2 less that of the surface before the step. It's the path's largest rise from a minimum to a later saddle. In CCSD(T) on a cluster, HSE06-D3(BJ), rev-vdW-DF2, RPBE and ωB97M-V, another of the path's saddles or minima gives a larger value, which is the one given.", "eV": {"r²SCAN+rVV10": 1.98, "CCSD(T) on a cluster": 2.14, "HSE06-D3(BJ)": 2.0, "rev-vdW-DF2": 1.87, "RPBE": 1.9, "ωB97M-V": 2.07}, "agreement": "The slab's 4 methods with dispersion span 0.20 eV, or 10% of r²SCAN+rVV10's value.", "zero_point_term_to_add_eV": {"r²SCAN+rVV10": -0.07}}, {"quantity": "reverse barrier", "definition": "The energy of saddle 2 less that of the path's end. It's the largest such rise on the way back from the path's end. In CCSD(T) on a cluster, HSE06-D3(BJ), rev-vdW-DF2, RPBE and ωB97M-V, another of the path's saddles or minima gives a larger value, which is the one given.", "eV": {"r²SCAN+rVV10": 0.06, "CCSD(T) on a cluster": 0.03, "HSE06-D3(BJ)": 0.15, "rev-vdW-DF2": 0.15, "RPBE": 0.12, "ωB97M-V": 0.03}, "agreement": "The slab's 4 methods with dispersion span 0.12 eV.", "zero_point_term_to_add_eV": {"r²SCAN+rVV10": 0.03}}, {"quantity": "reaction energy", "definition": "The energy of the products apart less that of the surface before the step. It's negative where the step releases energy. The surface after was relaxed from this path's end, and may not be in its lowest form.", "eV": {"r²SCAN+rVV10": 1.83, "CCSD(T) on a cluster": 1.98, "HSE06-D3(BJ)": 1.83, "rev-vdW-DF2": 1.59, "RPBE": 1.44, "ωB97M-V": 1.97}, "agreement": "The slab's 4 methods with dispersion agree on the sign, and span 0.38 eV, or 21% of r²SCAN+rVV10's value. RPBE, without dispersion, has the same sign as r²SCAN+rVV10.", "zero_point_term_to_add_eV": {"r²SCAN+rVV10": -0.2}}, {"quantity": "reaction energy before anything leaves", "definition": "The energy of the path's end less that of the surface before the step.", "eV": {"r²SCAN+rVV10": 1.93, "CCSD(T) on a cluster": 2.11, "HSE06-D3(BJ)": 1.85, "rev-vdW-DF2": 1.72, "RPBE": 1.78, "ωB97M-V": 2.04}, "agreement": "The slab's 4 methods with dispersion agree on the sign, and span 0.32 eV, or 17% of r²SCAN+rVV10's value. RPBE, without dispersion, has the same sign as r²SCAN+rVV10.", "zero_point_term_to_add_eV": {"r²SCAN+rVV10": -0.1}}, {"quantity": "desorption energy of what leaves", "definition": "The energy of the products apart less that of the path's end. It includes the surface's relaxation afterwards, and no barrier to it was searched for.", "eV": {"r²SCAN+rVV10": -0.1, "CCSD(T) on a cluster": -0.12, "HSE06-D3(BJ)": -0.02, "rev-vdW-DF2": -0.12, "RPBE": -0.34, "ωB97M-V": -0.07}, "agreement": "The slab's 4 methods with dispersion agree on the sign, and span 0.10 eV. RPBE, without dispersion, has the same sign as r²SCAN+rVV10.", "zero_point_term_to_add_eV": {"r²SCAN+rVV10": -0.1}}], "notes": ["No rate is given, since the barrier or the vibrations that were calculated don't support one.", "HSE06-D3(BJ)'s values are less sure, since the program warned of saddle 1 and saddle 2 (dispersion reference change)."], "states": {"about": "All of these are r²SCAN+rVV10's, unless a key names another method. An atom's number is its place in the cell, and a bonded neighbour is any atom within about 1.3 times the sum of the covalent radii, which at a saddle can be a mere contact. Energies count from the surface before the step, with any arriving gas far away. An imaginary wavenumber is from DFT's curvature along a direction that the optimiser's model gave, so its size is a lower limit. Stiff vibrations are the harmonic ones above 1300 cm⁻¹, of the atoms around the reacting bonds alone. Bader's charges are left out where their basins were doubtful, and on a slab with covalent bonds between like atoms, where their signs can mislead. Löwdin's are on another scale, and are too positive by the electrons that their orbitals miss, as their mean shows. A slab's gap and edges are those of the whole thin slab at its k-points, surface states and underside included, so they aren't the material's own. Those points omit Γ, so they can overstate even the slab's gap, and serve only to compare states. Where a molecule has no bound empty level, its LUMO is a state of its box. The dipole is the whole cell's, and is positive where its positive end is on top.", "in_order": [{"state": "the surface before the step", "is": "a minimum", "energy_eV": 0.0, "lengths_Å": {"H145–H161": 2.4, "Si11–H145": 1.49, "Si11–H161": 1.49}, "stiff_vibrations_per_cm": [2118, 2153, 2161, 2199], "bonded_neighbours_Å": {"Si11": "H161 1.49, H145 1.49, Si27 2.38, Si23 2.38", "H145": "Si11 1.49", "H161": "Si11 1.49"}, "loewdin_charges_e": {"Si11": 0.26, "H145": -0.07, "H161": -0.06, "mean of all atoms": 0.04}, "gap_eV": {"r²SCAN+rVV10": 1.66, "HSE06-D3(BJ)": 2.11}, "band_edges_from_the_vacuum_eV": {"r²SCAN+rVV10": {"highest_filled": -5.43, "lowest_empty": -3.77}, "HSE06-D3(BJ)": {"highest_filled": -5.68, "lowest_empty": -3.57}}, "dipole_e_Å": 0.14}, {"state": "the path's start", "is": "a minimum", "energy_eV": 0.0, "lengths_Å": {"H145–H161": 2.4, "Si11–H145": 1.49, "Si11–H161": 1.49}}, {"state": "saddle 1", "is": "a saddle", "energy_eV": 1.98, "lengths_Å": {"H145–H161": 0.99, "Si11–H145": 1.67, "Si11–H161": 1.59}, "angles_deg": {"Si11–H145–H161": 68, "Si11–H161–H145": 77}, "imaginary_wavenumber_per_cm": 413, "stiff_vibrations_per_cm": [1690, 1973, 2114, 2135], "bonded_neighbours_Å": {"Si11": "H161 1.59, H145 1.67, Si23 2.40, Si27 2.40", "H145": "H161 0.99, Si11 1.67", "H161": "H145 0.99, Si11 1.59"}, "loewdin_charges_e": {"Si11": -0.02, "H145": 0.1, "H161": 0.09, "mean of all atoms": 0.04}, "gap_eV": {"r²SCAN+rVV10": 1.63, "HSE06-D3(BJ)": 2.08}, "dipole_e_Å": 0.14}, {"state": "intermediate 1", "is": "a minimum", "energy_eV": 1.98, "lengths_Å": {"H145–H161": 0.91, "Si11–H145": 1.72, "Si11–H161": 1.64}}, {"state": "saddle 2", "is": "a saddle", "energy_eV": 1.98, "lengths_Å": {"H145–H161": 0.86, "Si11–H145": 1.81, "Si11–H161": 1.7}, "angles_deg": {"Si11–H145–H161": 69, "Si11–H161–H145": 83}, "imaginary_wavenumber_per_cm": 65, "stiff_vibrations_per_cm": [1407, 2014, 2129, 2718], "bonded_neighbours_Å": {"Si11": "H161 1.70, H145 1.81, Si23 2.43, Si27 2.43", "H145": "H161 0.86, Si11 1.81", "H161": "H145 0.86, Si11 1.70"}, "loewdin_charges_e": {"Si11": 0.0, "H145": 0.11, "H161": 0.11, "mean of all atoms": 0.04}, "gap_eV": {"r²SCAN+rVV10": 1.58, "HSE06-D3(BJ)": 2.02}, "dipole_e_Å": 0.13}, {"state": "the path's end", "is": "a minimum", "energy_eV": 1.93, "lengths_Å": {"H145–H161": 0.77, "Si11–H145": 2.45, "Si11–H161": 2.1}, "stiff_vibrations_per_cm": [1681, 2130, 3907], "bonded_neighbours_Å": {"Si11": "H162 1.80, Si27 2.44, Si23 2.44", "H145": "H161 0.77", "H161": "H145 0.77"}, "loewdin_charges_e": {"Si11": 0.02, "H145": 0.04, "H161": 0.06, "mean of all atoms": 0.04}, "gap_eV": {"r²SCAN+rVV10": 1.4, "HSE06-D3(BJ)": 1.83}, "dipole_e_Å": 0.12, "other_bonds_since_the_reactants": "Si11–H162 formed"}, {"state": "the surface after the step", "is": "a minimum", "stiff_vibrations_per_cm": [1604, 2130], "bonded_neighbours_Å": {"Si11": "H162 1.73, Si27 2.43, Si23 2.43"}, "loewdin_charges_e": {"Si11": 0.02, "mean of all atoms": 0.04}, "gap_eV": {"r²SCAN+rVV10": 1.34, "HSE06-D3(BJ)": 1.78}, "band_edges_from_the_vacuum_eV": {"r²SCAN+rVV10": {"highest_filled": -5.16, "lowest_empty": -3.82}, "HSE06-D3(BJ)": {"highest_filled": -5.39, "lowest_empty": -3.61}}, "dipole_e_Å": 0.08, "other_bonds_since_the_reactants": "Si11–H162 formed"}, {"state": "the leaving gas", "is": "a molecule of H₂", "lengths_Å": {"H145–H161": 0.74}, "stiff_vibrations_per_cm": [4429], "bonded_neighbours_Å": {"H145": "H161 0.74", "H161": "H145 0.74"}, "loewdin_charges_e": {"H145": 0.04, "H161": 0.04, "mean of all atoms": 0.04}, "homo_lumo_gap_eV": {"r²SCAN+rVV10": 10.91, "HSE06-D3(BJ)": 11.49}}]}, "structures": {"about": "Positions in Å of the reacting groups and the atoms that hold them, with the vacuum along +z. The slab is periodic in its plane, so two bonded atoms may be printed a cell apart. The minima and saddles are r²SCAN+rVV10's.", "the path's start": "Si11 7.83 7.92 14.90; Si23 7.99 5.93 13.60; Si27 7.99 9.91 13.60; H145 6.46 7.92 15.51; H161 8.80 7.92 16.02; H162 11.07 7.92 16.06", "saddle 1": "Si11 8.11 7.92 14.98; Si23 7.98 5.95 13.61; Si27 7.98 9.89 13.61; H145 6.45 7.92 14.70; H161 6.67 7.92 15.66; H162 10.89 7.92 15.97", "saddle 2": "Si11 8.06 7.92 15.08; Si23 7.99 5.97 13.63; Si27 7.99 9.86 13.63; H145 6.31 7.92 14.62; H161 6.41 7.92 15.47; H162 10.47 7.92 15.65", "the path's end": "Si11 8.24 7.92 15.14; Si23 8.03 6.00 13.64; Si27 8.03 9.83 13.64; H145 5.79 7.92 14.93; H161 6.19 7.92 15.59; H162 10.03 7.92 15.22"}, "notes_on_the_results": {"doubts": ["The products apart lie below the path's end, so the surface or the molecule has rearranged, and the desorption energy is no plain binding energy.", "At saddle 2 none of the step's own bonds is clearly forming or breaking: each is either well beyond a bond's length or little changed by the unstable mode, in which H162 moves most. So it's either a very loose saddle or that of another motion on the way, such as a group's turning. Values that rest on it are this path's, and a better path may lie lower."]}, "run_times": ["relaxations with the learned potential PET-MAD and D3(BJ) (162 atoms): 37 s on 8 vCPUs (Intel Xeon).", "search for the step's paths with the learned potential PET-MAD and D3(BJ) (162 atoms): 1,645 s on 16 vCPUs (Intel Xeon).", "r²SCAN+rVV10 relaxation in our DFT code, with the learned potential PET-MAD choosing the steps, 2 runs (160 to 162 atoms): 53 to 65 s each on 16 vCPUs (AMD EPYC).", "r²SCAN+rVV10 single point in our DFT code, with a search for lower electronic states, 8 runs (160 to 162 atoms): 89 to 472 s each on 16 vCPUs (AMD EPYC, Intel Xeon).", "r²SCAN+rVV10 search for saddles and their ends in our DFT code, with the learned potential PET-MAD choosing the steps (162 atoms): 1,070 s on 16 vCPUs (AMD EPYC).", "r²SCAN+rVV10 relaxation of a molecule in our DFT code, with the learned potential PET-MAD choosing the steps (2 atoms): 13 s on 8 vCPUs (AMD EPYC).", "r²SCAN+rVV10 single point of a molecule in our DFT code, with a search for lower electronic states (2 atoms): 15 s on 8 vCPUs (AMD EPYC).", "rev-vdW-DF2 single point of a molecule in our DFT code, with a search for lower electronic states (2 atoms): 15 s on 8 vCPUs (AMD EPYC).", "RPBE single point of a molecule in our DFT code, with a search for lower electronic states (2 atoms): 9 s on 8 vCPUs (AMD EPYC).", "HSE06-D3(BJ) single point of a molecule in our DFT code, with a search for lower electronic states (2 atoms): 15 s on 8 vCPUs (AMD EPYC).", "ωB97M-V single point of a molecule in our DFT code, with a search for lower electronic states (2 atoms): 43 s on 8 vCPUs (AMD EPYC).", "rev-vdW-DF2 single point in our DFT code, with a search for lower electronic states (162 atoms): 88 s on 16 vCPUs (AMD EPYC).", "RPBE single point in our DFT code, with a search for lower electronic states (162 atoms): 63 s on 16 vCPUs (AMD EPYC).", "HSE06-D3(BJ) single point in our DFT code, with a search for lower electronic states (162 atoms): 21 s on one H200.", "ωB97M-V single point in our DFT code, with a search for lower electronic states (162 atoms): 66 s on one H200.", "rev-vdW-DF2 single points on 4 structures in our DFT code, with a search for lower electronic states (162 atoms): 398 s on 16 vCPUs (AMD EPYC).", "RPBE single points on 4 structures in our DFT code, with a search for lower electronic states (162 atoms): 264 s on 16 vCPUs (AMD EPYC).", "HSE06-D3(BJ) single points on 4 structures in our DFT code, with a search for lower electronic states (162 atoms): 85 s on one H200.", "ωB97M-V single points on 4 structures in our DFT code, with a search for lower electronic states (162 atoms): 288 s on one H200.", "r²SCAN+rVV10 force constants by finite differences in our DFT code, 5 runs (160 to 162 atoms): 497 to 1,260 s each on 16 vCPUs (AMD EPYC, Intel Xeon).", "r²SCAN+rVV10 force constants by finite differences in our DFT code (2 atoms): 29 s on 8 vCPUs (AMD EPYC).", "single points of a molecule or a capped cluster in HSE06-D3(BJ), ωB97M-V, r²SCAN+rVV10, in a triple-zeta basis, in our DFT code, 6 runs (2 to 16 atoms): 5 to 13 s each on 8 vCPUs (AMD EPYC).", "CCSD(T) of a molecule or a capped cluster in a triple-zeta basis, with MP2 in a quadruple-zeta one, in our DFT code, 6 runs (2 to 16 atoms): 5 to 117 s each on 8 vCPUs (AMD EPYC)."]}